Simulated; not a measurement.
{"fragment": "CHOH", "formula": "CH2O", "face": "tetragonal MoSi₂(110)", "about": "Part of a network of reactions for the thermal atomic layer deposition of MoSi2 on itself. The slab was cut from the crystal at rev-vdW-DF2's lattice (a = 3.215, c = 7.867 Å), and is 6.8 Å thick, with its lowest 50% of atoms held and Mo and Si outermost. In rev-vdW-DF2 its surface energy is 8% above that of the lowest face that was tried, (112), at chemical potentials midway between those of the film's equilibria with its two neighbouring solids. In rev-vdW-DF2's tests of this slab with Cl, CO and an adatom, a finer k-mesh than the energies' moved an energy of adsorption by up to 0.005 eV (0.2%), a wider cell (where the site was the same) by 0.007 eV (0.3%), and more held layers by 0.04 eV (2.1%), where the percentages are of those energies' mean size. The film is taken to be this form of the crystal, though it may grow in another, or be amorphous.", "method": "Plane-wave PAW DFT. rev-vdW-DF2 made the structures and vibrations, from starts that learned potentials proposed, and r²SCAN+rVV10, optB88-vdW and RPBE are single points on those structures. optB88-vdW is close kin to rev-vdW-DF2, so their agreement shows little, and RPBE has no dispersion, so it binds large fragments too weakly. A star marks what is adsorbed. Each fragment is alone in its cell on a clean face, where a film that grows is crowded and rough. Energies are electronic, with no zero-point energy unless they say so. The slab is Mo28Si56, with its lowest 42 atoms held, in a cell of 1.25 nm² by 22.5 Å, with a dipole correction. Its k-mesh is 2×2 shifted for structures and 3×3 for energies, which are extrapolated from a Gaussian smearing of 0.2 eV. Each energy had a search for lower electronic states. rev-vdW-DF2's also tested for a magnet, and the other methods have spin only where it found one. Free molecules and solids were relaxed in rev-vdW-DF2 too, in cells and meshes of their own, and each method has one cutoff for them and the slab. Atoms count as bonded within 1.22 times the sum of their covalent radii plus 0.1 Å, and hollows of different stacking aren't told apart. Wavenumbers are with the slab held still, so by the reduced mass the stretch of a bond to one of its atoms is too low, by up to about half where that atom is much the lighter.", "search": "The learned potential PET-MAD relaxed 40 starts, which were made by docking it at random sites. It then tried 16 changes to the lowest. Another learned potential relaxed 96 more starts. DFT relaxed 5 of the proposed structures.", "known_errors": ["Against 9 binding energies of H, O and small molecules on Ru, Rh and Ir, derived from measurements, the mean absolute error was 0.33 eV (29% of the mean size) in rev-vdW-DF2, 0.49 (43%) in r²SCAN+rVV10, 0.33 (29%) in optB88-vdW and 0.29 (25%) in RPBE. In rev-vdW-DF2, all of them were too strong. RPBE's error is mostly that of NH₃ and two alkanes, which it binds too weakly or not at all. In rev-vdW-DF2, 7 differences between them of over 0.2 eV (0.61 on average) were 25% off, and 100% had the right sign. So rev-vdW-DF2 missed our pass mark (0.2 eV and 25%, with differences under 50% off and 85% right in sign). Trends between faces are barely tested. No measured case had a halogen, a precursor or a large ligand, or was on Mo or a compound.", "A random 75 early fragments were searched again, about three times as hard and from another seed. In rev-vdW-DF2 that found a state over 0.1 eV lower (3% of a mean formation energy) in 6 of them, by at most 0.8 eV. The larger ones among them had had about 50 to 65 starts on PET-MAD, where later ones have 112."], "formation_energy_eV": {"reaction": "CH4(g) + H2O(g) → CHOH* + 2 H2(g)", "rev-vdW-DF2": 1.43, "r²SCAN+rVV10": 1.53, "optB88-vdW": 1.42, "RPBE": 2.2, "range": "0.78 eV, 47% of their mean size (0.11 eV without RPBE)", "signs": "agree"}, "in_rev-vdW-DF2": {"bonded": "C to 1 Mo and 2 Si; O to 1 Mo", "bonds_to_the_slab_Å": {"C1–Si(s)": [1.96, 1.96], "C1–Mo(s)": [2.68], "O3–Mo(s)": [2.27]}, "own_bonds_Å": {"C1–H2": 1.1, "C1–O3": 1.5, "O3–H4": 0.98}, "bader_charge_e": -1.3, "bader_charges_e": {"C1": -0.86, "H2": 0.03, "O3": -1.03, "H4": 0.55}, "work_function_eV": {"clean": 4.45, "with_it": 4.15}, "d_band_centre_of_the_bonded_atoms_when_clean_eV": -0.11, "largest_move_of_a_slab_atom_Å": 0.13, "wavenumbers_cm-1": "168 172 339 452 535 570 712 796 1103 1232 2909 3549", "poses_and_their_eV_above_it_on_the_structures_mesh": [["C to 1 Mo and 2 Si; O to 1 Mo", 0.0], ["C to 1 Mo and 1 Si; O to 1 Mo", 0.06], ["C to 1 Mo", 0.1], ["C to 1 Mo and 1 Si; O to 1 Mo", 0.13]], "structure_Å": "C1 0.00 0.00 1.50; H2 -0.12 -0.67 2.37; O3 0.30 1.36 2.06; H4 -0.50 1.68 2.53; Si(s) 1.25 -0.51 0.09; Si(s) -1.35 -0.05 0.08; Mo(s) 0.42 2.13 -0.08"}, "run_times": ["a search for a fragment's poses with the learned potential PET-MAD (88 atoms): 333 s on 16 vCPUs (AMD EPYC).", "relaxations with a learned potential, and not DFT (88 atoms): 14 s on one shared H100.", "rev-vdW-DF2 relaxation of a slab, 6 runs (84 to 88 atoms): 23 to 258 s each on 16 vCPUs (AMD EPYC, Intel Xeon).", "rev-vdW-DF2 single point on a slab, with a search for lower electronic states, 4 runs (84 to 88 atoms): 35 to 459 s each on 16 vCPUs (AMD EPYC, Intel Xeon).", "r²SCAN+rVV10 single point on a slab, with a search for lower electronic states, 2 runs (84 to 88 atoms): 141 to 251 s each on 16 vCPUs (AMD EPYC, Intel Xeon).", "optB88-vdW single point on a slab, with a search for lower electronic states, 2 runs (84 to 88 atoms): 57 to 63 s each on 16 vCPUs (Intel Xeon).", "RPBE single point on a slab, with a search for lower electronic states, 2 runs (84 to 88 atoms): 47 to 101 s each on 16 vCPUs (Intel Xeon).", "rev-vdW-DF2 force constants of an adsorbate by finite differences in the DFT code (88 atoms): 1,260 s on 16 vCPUs (Intel Xeon)."]}